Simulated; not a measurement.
{"formula": "Sc2Mn2Fe15", "space_group": "R-3m", "property": "electric field gradients and quadrupole couplings", "method": {"name": "r²SCAN", "program": "dft", "known_error": "In our tests on 74 crystals, none a known magnet or with a U, 83 quadrupole couplings lay typically 10% from the measured ones, but small ones can be far off, and in four salts with nearly degenerate d orbitals Fe's Mössbauer splittings were mostly 1.6 to 3 times too large."}, "notes": ["The gradients are for atoms at rest. Vzz is the tensor's principal value of largest size. A coupling is the size of eQVzz/h, for the isotope's tabulated quadrupole moment Q (Stone, IAEA, INDC(NDS)-0833, 2021). A site's number counts its element's sites in the structure's order.", "At Mn, Fe1, Fe2 and Fe3, a coarser mesh of k-points may change the gradient by up to a quarter, or by 0.04 × 10²¹ V/m² where it is small.", "The gradients are those of the magnetic state, whose order, uneven filling of the orbitals or slight distortion can give a site a gradient or an asymmetry that the structure's symmetry forbids. Where it makes a site's atoms differ, the largest is given. An NQR line leaves out the hyperfine field of that order, which would split it.", "The remaining notes are on the crystal's structure and ground state.", "r²SCAN puts the magnetic metals Cr, Fe and Co too low in energy beside many of their compounds, so one that has been made can seem unstable, most of all where that element is among its competing phases.", "r²SCAN can give a metal moments that are too large, or that the real one lacks, and can choose the wrong order."], "caution": "Some of these results are doubtful; see the notes after them.", "values": {"sites": {"Sc": {"Vzz_1e21_V_per_m2": 1.67, "asymmetry": 0.0, "Vzz_axis": "along c (towards a neighbouring Mn)", "isotope": "45Sc", "quadrupole_coupling_size_MHz": 8.86, "highest_NQR_line_MHz": 1.9}, "Mn": {"Vzz_1e21_V_per_m2": 6.07, "asymmetry": 0.0, "isotope": "55Mn", "quadrupole_coupling_size_MHz": 48.5, "highest_NQR_line_MHz": 14.5}, "Fe1": {"Vzz_1e21_V_per_m2": 3.33, "asymmetry": 0.64}, "Fe2": {"Vzz_1e21_V_per_m2": -4.98, "asymmetry": 0.97}, "Fe3": {"Vzz_1e21_V_per_m2": -6.41, "asymmetry": 0.16}}}, "structure": {"cell": {"a": 8.517, "c": 12.202}, "sites": [["Sc", "6c", 0, 0, 0.3458], ["Mn", "6c", 0, 0, 0.105], ["Fe", "9d", 0.5, 0, 0.5], ["Fe", "18f", 0.3036, 0, 0], ["Fe", "18h", 0.1693, 0.8307, 0.1775]], "relaxed_in": "r²SCAN", "starting_structure": "a guess, made by putting other elements into a known structure and scaling its cell"}, "ground_state": {"method": "r²SCAN", "program": "dft", "energy_above_hull_meV_per_atom": 86, "magnetic_order": "ferrimagnetic"}, "notes_on_the_results": {"notes": ["Where the asymmetry is near 1, Vzz's sign and axis say little."]}, "run_times": {"this_property": ["r²SCAN single point with electric field gradients, 2 runs (19 atoms, spin-polarised): 32 s (400 k-points) and 2.4 min (864 k-points) on 16 vCPUs."]}}